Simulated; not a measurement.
{"formula": "NiPdAs", "space_group": "P4/nmm", "property": "relaxed structure and formation energy", "method": {"name": "r²SCAN", "program": "dft", "known_error": "On compounds other than oxides and halides in our tests, it missed measured formation enthalpies by 0.06 eV per atom and volumes by 1.6% on average. Its competing phases and elements may have used any of our builds. Put on one zero, their energies agreed within 0.13 meV per atom in nine of ten, but about one magnetic run in fifty ended in another state."}, "notes": ["A learned potential took the relaxation's first steps, and DFT finished it. No distortion of lower symmetry was looked for, except any that an order of spins or orbitals brings, so the crystal may be unstable against one.", "The hull is built from a list of measured and predicted phases of these elements, in the same method. Most of those were relaxed by a learned potential and then loosely by DFT, which in a few left the potential's cell as it was.", "In our tests the cohesive energies of 22 transition metals missed by 0.4 eV per atom on average, and a compound carries its elements' errors in proportion.", "The states at the Fermi level are averaged over about 0.1 eV."], "values": {"formation_energy_eV_per_atom": -0.31, "energy_above_hull_meV_per_atom": 26, "cohesive_energy_eV_per_atom": 4.18, "band_gap_eV": 0.0, "states_at_fermi_level_per_eV_per_atom": 0.77, "unenhanced_sommerfeld_coefficient_mJ_per_K2_per_mol_of_atoms": 1.81, "density_g_per_cm3": 9.44, "volume_Å3_per_atom": 14.07, "magnetic_order": "none", "dimensions_of_bonding": 3, "is_polar": false, "nearest_neighbours_Å": {"Ni–As": 2.37, "Pd–As": 2.45}, "neighbours": {"Ni": "4 As at 2.37 Å, 4 Ni at 2.64 Å and 4 Pd at 2.85 Å [NiAs₄ tetrahedron, angles 104 to 112°]", "Pd": "5 As (1 at 2.45 and 4 at 2.73 Å), 4 Ni at 2.85 Å and 4 Pd at 3.17 Å", "As": "4 Ni at 2.37 Å and 5 Pd (1 at 2.45 and 4 at 2.73 Å)"}, "lowest_mixture_of_other_formulas": [{"formula": "NiPd2As2", "space_group": "Ibam", "share_of_atoms": 0.507, "formation_energy_eV_per_atom": -0.381, "structure_is_by_analogy": true}, {"formula": "Ni8Pd3As4", "space_group": "Fm-3m", "share_of_atoms": 0.435, "formation_energy_eV_per_atom": -0.267, "structure_is_from": "OQMD"}, {"formula": "Pd3As", "space_group": "I-4", "share_of_atoms": 0.058, "formation_energy_eV_per_atom": -0.368, "structure_is_from": "the Materials Project"}], "energy_above_that_mixture_meV_per_atom": 21}, "measured": ["Measured on PdNiAs (majakite): density 10.5 g/cm³ (calculated from cell, X-ray).", "Measured on PdNiAs (majakite): density 10.42 g/cm³ (X-ray density)."], "structure": {"origin_choice": 2, "cell": {"a": 3.729, "c": 6.072}, "sites": [["Ni", "2a", 0.75, 0.25, 0], ["Pd", "2c", 0.25, 0.25, 0.3559], ["As", "2c", 0.25, 0.25, 0.7598]], "relaxed_in": "r²SCAN", "before_relaxation": {"source": "a calculated one from the Alexandria database", "space_group": "P4/nmm", "origin_choice": 2, "cell": {"a": 3.77, "c": 6.12}, "sites": [["Ni", "2a", 0.75, 0.25, 0], ["Pd", "2c", 0.25, 0.25, 0.3551], ["As", "2c", 0.25, 0.25, 0.7589]]}}, "notes_on_the_results": {"notes": ["Through its 4 As, Ni shares edges with 4 Ni and 4 Pd, and corners with 4 Ni (Ni–As–Ni 104°) and 12 Pd. Through its 5 As, Pd shares edges with 4 Ni and 8 Pd, and corners with 12 Ni and 4 Pd (Pd–As–Pd 150°).", "The formation energy is relative to ferromagnetic fcc Ni, fcc Pd (ferromagnetic in r²SCAN, unlike the real metal; the moments lower that metal by about 10 meV per Pd atom) and black As (not its usual form).", "The crystal lies 26 meV per atom above another structure of this formula, one built by analogy with a form of NiPdTe, in space group Pnma. That structure has a formation energy of −0.336 eV per atom and 14.1 Å³ per atom, and is listed with 12 atoms in its primitive cell. On its own mesh of k-points, that structure's gap is zero in r²SCAN.", "Another structure of this formula, one from the Materials Project in space group P-62m, lies 1 meV per atom above the crystal, which counts as a tie, and its volume is about 2% smaller.", "No lower state came from starting with parallel or opposed spins."]}, "run_times": {"relaxation_and_ground_state": ["The learned potential PET-OMat, first guess at the structure, which DFT may not use (6 atoms): 7 s on 4 vCPUs (AMD EPYC).", "r²SCAN single point, 18 runs: from 7 s (6 atoms, 400 k-points, light settings) to 29 s (12 atoms, 196 k-points, spin-polarised, light settings) on 4 vCPUs (Intel Xeon), summing to 4.5 min.", "r²SCAN single point (12 atoms, 250 k-points, spin-polarised, light settings): 25 s on 16 vCPUs (Intel Xeon).", "r²SCAN relaxation (6 atoms, 432 k-points, 7 steps): 15 s on 4 vCPUs (Intel Xeon).", "r²SCAN relaxation (6 atoms, 1,000 k-points, 6 steps): 9 s on 16 vCPUs (Intel Xeon).", "r²SCAN single point with band energies (6 atoms, 512 k-points, bands at 242 k-points): 24 s on 4 vCPUs (Intel Xeon).", "Together these used 30 vCPU-minutes."]}}